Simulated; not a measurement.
{"formula": "BaSnO3", "space_group": "Pm-3m", "property": "pair of antisites", "of": {"defect": "Ba and Sn on each other's sites", "charge": 0}, "method": {"name": "r²SCAN supercell, relaxed in a fixed cell", "program": "dft", "known_error": "It wasn't checked against measurement; in seven tests a larger cell changed it by up to 0.34 eV, and may change it by more where the two atoms aren't neighbours or leave their sites."}, "notes": ["Two nearby atoms of unlike elements, from among Ba and Sn, were exchanged in a supercell of 60 atoms that repeats every 10.1 Å, and all atoms were relaxed in the fixed cell.", "Only the neutral defect was calculated, though in a crystal with a gap a charged one may cost less.", "The values leave out spin–orbit coupling.", "The remaining notes are on the crystal's structure and ground state.", "The gap of an oxide of Zn, Cd, In or tetravalent Sn in r²SCAN is often half the real one."], "values": {"energy_to_exchange_two_nearby_atoms_eV": 7.17}, "structure": {"cell": {"a": 4.131}, "sites": [["Ba", "1a", 0, 0, 0], ["Sn", "1b", 0.5, 0.5, 0.5], ["O", "3c", 0, 0.5, 0.5]], "relaxed_in": "r²SCAN", "starting_structure": "a measured one from the Crystallography Open Database"}, "ground_state": {"method": "r²SCAN", "program": "dft", "energy_above_hull_meV_per_atom": 0, "magnetic_order": "none"}, "notes_on_the_results": {"notes": ["The pair is Ba–Sn (3.58 Å), whose exchange takes 7.17 eV.", "The mean distance to the atoms that were nearest to each site goes from 2.92 to 2.81 Å with Sn on Ba's site and from 2.07 to 2.46 Å with Ba on Sn's site. The distances that shorten by 0.4 Å or more, to under 3.6 Å, are 2 O–Sn from 2.92 to 2.08 Å, 4 O–Sn from 2.92 to 2.20 Å, 2 O–Sn from 4.62 to 3.47 Å, 2 O–O from 4.13 to 2.85 Å, 2 O–O from 5.06 to 3.25 Å and 2 O–O from 4.13 to 3.49 Å. Besides, 6 O move by 0.6 to 1.2 Å.", "The crystal's gap in r²SCAN is 1.56 eV, and the swap leaves no level deep in it, and no free electrons or holes.", "A learned potential (PET-OMat) gave DFT its first guess. It also pushed the atoms around this pair to look for other minima, and the lowest that it reached in that way led DFT to the form that counts."]}, "run_times": {"this_property": ["The learned potential PET-OMat, relaxations of a supercell with an antisite pair (60 atoms, 1 defect position): 69 s on 16 vCPUs (AMD EPYC).", "r²SCAN relaxation in a fixed cell, 2 runs (60 atoms, 8 k-points): 2.1 min (5 steps) and 2.6 min (9 steps) on 16 vCPUs.", "r²SCAN single point, 3 runs (60 atoms): from 70 s (8 k-points, spin-polarised) to 86 s (3×3×3 k-mesh) on 16 vCPUs, summing to 3.8 min.", "r²SCAN single point, 2 runs (5 atoms): 3 s (96 k-points) and 4 s (324 k-points) on 4 vCPUs (AMD EPYC).", "Together these used 2.6 vCPU-hours.", "Its runs, timed or not, include those on the perfect crystal."]}}